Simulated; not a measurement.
{"defect": "a vacancy of Si", "place": "0.6 Å into the amorphous SiO₂ from interface 1, strained Si₀.₅Ge₀.₅(001) under SiO₂", "stack": "SiO₂ on strained Si₀.₅Ge₀.₅(001)", "series": ["the Si vacancy in a stack of SiO₂ on strained Si₀.₅Ge₀.₅(001), by its depth at interface 1, strained Si₀.₅Ge₀.₅(001) under SiO₂"], "model": "The clean cell has 208 atoms and is 10.9 × 10.9 Å in the plane. It repeats 18 Å of Si₀.₅Ge₀.₅ and 12 Å of amorphous SiO₂, with no vacuum. In the plane the Si₀.₅Ge₀.₅ has r²SCAN's lattice constant of Si (a = 5.444 Å). The alloy is ordered, but its atoms that bond to the film's anions are all Si, and so are those that bear H. Its band edges are those of a 16-atom cell, which in r²SCAN lay within 0.06 eV (about 10% of the gap) of the mean of six random 64-atom ones. The film is one small, fully bonded network of about 2.2 g/cm³, which stands in for the glass. The channel's atoms with one, two and three bonds to O number 2, 5 and 2 at interface 1, and 2, 5 and 0 at interface 2. The cell has the bonds of a model of SiO₂ on Si(001). That is one of 48 networks that were annealed by switching bonds under a model of springs, with six H atoms on chosen sorts of site. The learned potential PET-MAD relaxed the lowest, and r²SCAN chose among eight for a low energy, a clean gap, a small field in the channel and a usual density. The cell was aged until 47 anneals and pushes with PET-MAD proposed nothing that r²SCAN put 0.01 eV lower. r²SCAN then relaxed its atoms and its period. A real interface has many local structures, and this is only one. The disorder of so small a cell leaves a built-in field of about 0.5 V/nm in the film, in HSE06, which shifts its levels with depth.", "method": "Plane-wave PAW DFT in our DFT code, with waves that fade out about a cutoff of 510 eV and end at 561, the one k-point (¼, ¼, ¼) and 0.01 eV of Gaussian smearing. The meta-GGA r²SCAN and the screened hybrid HSE06 each relaxed all the atoms, at a fixed lattice. The learned potential PET-MAD, which knows no charge, relaxed 74 starts near this site and proposed 28 forms. Rough neutral single points, and then the relaxed states' orbitals, suggested which charges could be stable with the Fermi level between about -1.6 and 2.5 eV on HSE06's scale below. No charge past ±4 was tried, nor past ±2 in a cell that differs from the clean one only by an O atom or an added H. r²SCAN relaxed the likeliest forms, and some that were built by rule, with the charge +2, +1, 0, −1, −2 or −4. In each charge that it held, it also relaxed any new form among the lowest two that another learned potential found from those forms and 32 or more distortions. That search had two rounds, whose starts and forms are counted together, repeats included. The second had more and other distortions, and handed up to twice as many forms to r²SCAN. HSE06 relaxed the lowest of them and further starts, with the charge 0, −1 or −2. Each charge's lowest state was then solved again, in every functional, with a free spin and a search for lower electronic states. A charge counts only if it stays at the defect. Its periodic images are removed by this study's own solution of Komsa and Pasquarello's model, with a Gaussian charge and a fitted dipole between layers of calculated permittivity, lined up at the far atoms. As a check, HSE06 relaxed each state again in a cell of twice the area, without that search. A layer's band edges are calculated apart, in the same functional on a k-mesh, and lined up by the potential at its inner atoms. They are the bulk material's, and lack a thin layer's confinement, though a monolayer's are those of the lone sheet. A crystal's have r²SCAN's shift from spin–orbit coupling, which nothing else has, and a glass's lie in the tails of its bands. No energy has vibrations or temperature.", "known_errors": "Against 10 measured levels of dangling bonds at Si and SiC under SiO₂, HSE06 was 0.58 eV off on average (28% of the gap). That failed our check, as it did no better between like cases than predicting no change. On Si its +1/0 levels were on average 0.31 eV too low (28%), and its 0/−1 levels 0.13 eV too high (12%). On SiC those of a C adatom over a second-layer C, which may not be the measured centre, were 2.01 eV too high (62%). Against 46 measured levels of main-group defects in bulk crystals, placed in the middle of such stacks' channels, HSE06 gave a value for 43, and was 0.13 eV off on average (7% of the gap). That missed our marks, but beat predicting no change between like cases. Against 24 measured levels of transition metals placed likewise, HSE06 was 0.18 eV off on average (13% of the gap). That passed our check. Against 9 measured levels in insulators, which are less surely assigned, HSE06 gave a value for 7, and was 0.54 eV off on average (8% of the insulator's calculated gap), mostly too low. That missed our marks, but beat predicting no change between like cases. Against 36 measured valence offsets at insulators, HSE06 was 0.73 eV off on average (36% of their size), mostly too low. That missed our marks, but beat predicting no change between like cases. HSE06's isotropic hyperfine couplings were a median of 22% from 9 measured ones. That missed our marks, but beat predicting no change between like cases. This stack's HSE06 barrier for electrons from Si₀.₅Ge₀.₅ into amorphous SiO₂, as a mean over its interfaces, is 0.70 eV (23%) under one laboratory's measurement. A 4×4 k-mesh moved r²SCAN's formation energies of seven defects by up to 0.03 eV (about 1%) in a stack on Si that is 12 Å wide, and a Si vacancy's by 0.18 eV (about 5%) in one of 11 Å. The search for forms had one round unless the method says two, and it can miss a lower one, above all in a glass. After one round, a harder search put some charge over 0.1 eV lower in r²SCAN in 18 of 70 random defects, by 0.55 eV on average (19% of those formation energies) and up to 1.3. After two, a third round did so in 8 of 50 others, by 0.47 eV on average (23% of those formation energies) and up to 1.0. A state with fewer than two unpaired electrons had our DFT code's light search for lower electronic states, and its standard one lowered none of 180 such states. In 139 defects, VASP's r²SCAN levels on the same structures differed by 0.02 eV on average (0.8% of the first layer's HSE06 gap).", "notes": ["In HSE06's charge 0, −1 and −2 the defect's rebonding has left Si94 short of a bond, about 6 Å away and 2.2 Å into the Si₀.₅Ge₀.₅ from interface 1, strained Si₀.₅Ge₀.₅(001) under SiO₂. A carrier on such an atom counts as staying at the defect, but the place given and the model of the images don't follow it there. ", "A cell of twice the area moves HSE06's energy of charge 0 by +0.32 eV, −1 by +0.28 eV and −2 by +0.27 eV, so the values aren't converged to better than that.", "The defect may have further levels in its own layer's wider gap, since a charge whose orbital lies in the bands of Si₀.₅Ge₀.₅ can't be kept on it here."], "conventions": "Edges, levels and orbitals count from each functional's own valence edge of Si₀.₅Ge₀.₅, where that layer comes nearest to the defect. A formation energy has the Fermi level there, and exchanges atoms with Si. A solid element has its r²SCAN structure, a dense k-mesh, and no spin unless it's Cr, Mn, Fe, Co or Ni. Atoms keep their numbers in the clean stack. The near atoms' places count from the defect's centre, with z across the layers. Each is at its periodic image nearest that, so a bond may cross the cell's edge. An IAO charge is an atom's charge in our DFT code's intrinsic atomic orbitals. A distortion includes any shift of whole layers against each other, which so small a cell can exaggerate.", "the_site_in_the_clean_stack_in_HSE06": {"atoms": [{"atom": "Si105", "bonds_angstrom": ["O 1.645", "O 1.652", "Si 2.301", "Ge 2.391"], "bond_angles_degrees": [101.3, 101.8, 104.9, 110.1, 116.5, 123.1], "iao_charge": 1.06}], "distances_between_its_neighbours_angstrom": [2.61, 3.08, 3.17, 3.46, 3.48, 3.85]}, "band_edges_eV": {"HSE06": {"Si₀.₅Ge₀.₅": {"valence": 0.0, "conduction": 0.74}, "amorphous SiO₂": {"valence": -4.03, "conduction": 3.44}}, "HISS": {"Si₀.₅Ge₀.₅": {"valence": 0.0, "conduction": 0.98}, "amorphous SiO₂": {"valence": -4.57, "conduction": 3.97}}, "TASK": {"Si₀.₅Ge₀.₅": {"valence": 0.0, "conduction": 0.72}, "amorphous SiO₂": {"valence": -3.84, "conduction": 4.65}}, "r²SCAN": {"Si₀.₅Ge₀.₅": {"valence": 0.0, "conduction": 0.42}, "amorphous SiO₂": {"valence": -3.41, "conduction": 2.95}}, "G₀W₀ from HSE06, in the bulk crystal, on HSE06's scale, with no like correction to the defect's levels": {"known_error": "G₀W₀'s edges aren't shown to be better than the hybrids'. It has no vertex terms or vibrations, its gap of Si is 1.41 eV, or 26% over the 1.12 measured at room temperature, and a start from r²SCAN made seven crystals' gaps 6 to 15% narrower.", "Si₀.₅Ge₀.₅": {"valence": -0.55, "conduction": 0.43}}}, "lowest held charges as the Fermi level rises through the gap of Si₀.₅Ge₀.₅": {"HSE06": ["0", "−1", "−2"], "HISS": ["0", "−1", "−2"], "TASK": ["−1", "−2"], "r²SCAN": ["−1", "−2"]}, "charge_transition_levels": [{"charges": "0/−1", "eV": {"HSE06": 0.06, "HISS": 0.17, "TASK": -0.18, "r²SCAN": -0.17}, "against Si₀.₅Ge₀.₅": {"in the gap": ["HSE06", "HISS"], "under the valence edge": ["TASK", "r²SCAN"]}, "in_HSE06": {"both_charges_can_be_the_lowest": true, "mass_weighted_distortion_angstrom_root_u": 3.2, "from the edges of Si₀.₅Ge₀.₅, eV": {"over_valence": 0.06, "under_conduction": 0.68}, "from the edges of amorphous SiO₂, eV": {"over_valence": 4.09, "under_conduction": 3.38}, "at the fixed atoms of charge 0": {"vertical_level_eV": 0.32, "relaxation_energy_eV": 0.27}, "at the fixed atoms of charge −1": {"vertical_level_eV": -0.13, "relaxation_energy_eV": 0.18}, "eV in a cell of twice the area": 0.02}}, {"charges": "−1/−2", "eV": {"HSE06": 0.63, "HISS": 0.91, "TASK": 0.58, "r²SCAN": 0.4}, "against Si₀.₅Ge₀.₅": {"in the gap": ["HSE06", "HISS", "TASK", "r²SCAN"]}, "in_HSE06": {"both_charges_can_be_the_lowest": true, "mass_weighted_distortion_angstrom_root_u": 3.7, "from the edges of Si₀.₅Ge₀.₅, eV": {"over_valence": 0.63, "under_conduction": 0.11}, "from the edges of amorphous SiO₂, eV": {"over_valence": 4.66, "under_conduction": 2.81}, "at the fixed atoms of charge −2": {"vertical_level_eV": 0.25, "relaxation_energy_eV": 0.38}, "eV in a cell of twice the area": 0.61}}], "U = E(q+1) + E(q−1) − 2E(q), in eV, by q": {"−1": {"HSE06": 0.58, "HISS": 0.74, "TASK": 0.76, "r²SCAN": 0.57}}, "charge_states": [{"charge": "0", "formation_energy_eV": {"HSE06": 1.65, "HISS": 1.83, "r²SCAN": 1.66}, "in_HSE06": {"net_spin_moment_mu_B": 0, "atoms": [{"atom": "O200", "bonds_angstrom": {"Si117": 1.646, "Si125": 1.648}, "bond_angles_degrees": [132.6], "iao_charge": -0.93, "iao_charge_in_the_clean_stack": -0.91}, {"atom": "O174", "bonds_angstrom": {"Si135": 1.612, "Si101": 1.665}, "bond_angles_degrees": [140.4], "iao_charge": -0.93, "iao_charge_in_the_clean_stack": -0.91}, {"atom": "Si100", "bonds_angstrom": {"H106": 1.483, "Si92": 2.325, "Ge93": 2.412, "Ge103": 2.417}, "bond_angles_degrees": [93.3, 103.5, 109.8, 111.8, 115.2, 120.3], "iao_charge": 0.16, "iao_charge_in_the_clean_stack": 0.06}, {"atom": "Ge103", "bonds_angstrom": {"Si96": 2.33, "Ge95": 2.344, "Si100": 2.417}, "bond_angles_degrees": [109.1, 113.9, 119.7], "iao_charge": 0.18, "iao_charge_in_the_clean_stack": -0.24}, {"atom": "Si94", "bonds_angstrom": {"Si85": 2.334, "Si102": 2.346, "Ge86": 2.389}, "bond_angles_degrees": [94.3, 102.0, 108.5], "iao_charge": -0.21, "iao_charge_in_the_clean_stack": -0.1}, {"atom": "Si101", "bonds_angstrom": {"O171": 1.639, "O144": 1.64, "O174": 1.665, "Ge93": 2.405}, "bond_angles_degrees": [99.2, 101.6, 102.7, 108.6, 114.3, 126.1], "iao_charge": 1.42, "iao_charge_in_the_clean_stack": 1.1}, {"atom": "Si125", "bonds_angstrom": {"O201": 1.612, "O152": 1.621, "O191": 1.628, "O200": 1.648}, "bond_angles_degrees": [104.8, 105.8, 108.1, 111.7, 112.0, 114.5], "iao_charge": 1.83, "iao_charge_in_the_clean_stack": 1.51}], "distances_across_the_defect_angstrom": {"Si100–Ge103": 2.42, "O174–Si100": 3.17, "O200–Ge103": 3.39, "O200–O174": 3.77, "O174–Ge103": 3.93, "O200–Si100": 4.19}, "new_bonds_angstrom": {"Si100–Ge103": 2.42, "Si101–O174": 1.67, "Si125–O200": 1.65}, "broken_bonds_angstrom": {"Si94–Si101": 2.96, "Ge103–Si125": 3.91}, "largest_move_of_a_host_atom_angstrom": {"within 5 Å": 1.7, "beyond": 0.82}, "localised_orbitals": [{"eV": 0.4, "spin": "both", "filling": 0.0, "share_on_the_near_atoms": 0.56, "largest_shares": {"Ge103": 0.38}}], "included_correction_for_periodic_images_eV": 0.0, "near_atoms_angstrom": {"H106": [-1.37, 0.71, -0.28], "Si100": [-1.05, 0.57, -1.72], "O200": [0.94, -1.49, 1.33], "O174": [0.72, 2.15, 0.38], "Ge103": [0.79, -0.97, -2.01], "O206": [-0.06, 0.65, 2.44], "Si117": [-0.01, -0.95, 2.57], "Si135": [0.43, 2.13, 1.97], "O183": [-1.54, -1.51, 2.64], "Si101": [1.44, 3.1, -0.78], "Si125": [2.3, -2.42, 1.3], "Ge93": [0.16, 2.41, -2.69], "O144": [2.94, 2.44, -0.89], "O208": [-2.52, -2.89, -1.0], "O191": [3.59, -1.7, 0.61], "Si92": [-2.79, -0.44, -2.89], "Si96": [2.79, -0.22, -2.92], "O152": [1.86, -3.77, 0.51], "Ge95": [0.18, -2.99, -3.05], "O171": [1.4, 4.57, -0.07], "O201": [2.73, -2.74, 2.82], "Si94": [2.6, 4.85, -2.87], "Si85": [1.58, -4.48, -4.27], "Si102": [4.37, -4.99, -1.74], "Ge86": [4.02, 3.67, -4.39]}}, "change of HSE06's formation energy in a cell of twice the area, eV": 0.32, "higher_forms_without_the_electronic_search": {"r²SCAN": [{"eV_higher": 0.2, "net_spin_moment_mu_B": 0, "new_bonds_angstrom": {"Si100–Ge103": 2.42, "Si100–O174": 1.68, "Si125–O200": 1.65}, "broken_bonds_angstrom": {"Si92–Si100": 2.92, "Ge103–Si125": 3.79}}, {"eV_higher": 0.64, "net_spin_moment_mu_B": 0, "new_bonds_angstrom": {"Ge95–Si96": 2.7, "Si100–Ge103": 2.52, "Ge103–O174": 1.83, "Ge103–O200": 1.8}, "broken_bonds_angstrom": {"Ge95–Ge103": 3.73, "Si96–Ge103": 3.65}}, {"eV_higher": 1.24, "net_spin_moment_mu_B": 0, "new_bonds_angstrom": {"Si100–O174": 1.67, "Ge103–O191": 1.89, "Si125–O200": 1.63}, "broken_bonds_angstrom": {"Si125–O191": 2.98}}, {"eV_higher": 1.32, "net_spin_moment_mu_B": 0, "new_bonds_angstrom": {"Ge95–Si96": 2.63, "Si100–O174": 1.67, "Ge103–O200": 1.84}, "broken_bonds_angstrom": {"Ge95–Ge103": 2.91, "Si96–Ge103": 3.27}}, {"eV_higher": 1.56, "net_spin_moment_mu_B": 0, "new_bonds_angstrom": {"Si100–O174": 1.66, "Ge103–O200": 1.91}}, {"eV_higher": 1.59, "net_spin_moment_mu_B": 0, "new_bonds_angstrom": {"Si100–O174": 1.67, "Si100–O200": 1.67}, "broken_bonds_angstrom": {"Ge93–Si100": 3.7}}, {"eV_higher": 1.76, "net_spin_moment_mu_B": 0, "new_bonds_angstrom": {"Si100–Ge103": 2.45, "Si101–O174": 1.75, "Ge103–O200": 1.9, "Si125–O200": 1.63}, "broken_bonds_angstrom": {"Si94–Si101": 2.72, "Ge103–Si125": 3.14, "Si117–O200": 3.16}}]}}, {"charge": "−1", "formation_energy_eV": {"HSE06": 1.71, "HISS": 2.0, "r²SCAN": 1.49}, "in_HSE06": {"net_spin_moment_mu_B": 1, "atoms": [{"atom": "O200", "bonds_angstrom": {"Si117": 1.632, "Si125": 1.644}, "bond_angles_degrees": [135.6], "iao_charge": -0.92, "iao_charge_in_the_clean_stack": -0.91}, {"atom": "O174", "bonds_angstrom": {"Si135": 1.604, "Si101": 1.68}, "bond_angles_degrees": [141.3], "iao_charge": -0.93, "iao_charge_in_the_clean_stack": -0.91}, {"atom": "Si100", "bonds_angstrom": {"H106": 1.487, "Si92": 2.324, "Ge93": 2.392, "Ge103": 2.43}, "bond_angles_degrees": [98.2, 108.6, 109.3, 109.6, 112.8, 117.7], "iao_charge": 0.14, "iao_charge_in_the_clean_stack": 0.06}, {"atom": "Ge103", "bonds_angstrom": {"Si96": 2.36, "Ge95": 2.384, "Si100": 2.43}, "bond_angles_degrees": [102.1, 105.9, 111.7], "iao_charge": -0.06, "iao_charge_in_the_clean_stack": -0.24}, {"atom": "Si94", "bonds_angstrom": {"Si85": 2.343, "Si102": 2.344, "Ge86": 2.392}, "bond_angles_degrees": [94.1, 102.8, 107.7], "iao_charge": -0.22, "iao_charge_in_the_clean_stack": -0.1}, {"atom": "Si101", "bonds_angstrom": {"O144": 1.641, "O171": 1.646, "O174": 1.68, "Ge93": 2.409}, "bond_angles_degrees": [98.7, 99.8, 101.6, 109.1, 114.3, 127.7], "iao_charge": 1.4, "iao_charge_in_the_clean_stack": 1.1}, {"atom": "Si125", "bonds_angstrom": {"O152": 1.618, "O201": 1.621, "O191": 1.626, "O200": 1.644}, "bond_angles_degrees": [105.0, 105.9, 105.9, 110.9, 112.6, 116.4], "iao_charge": 1.83, "iao_charge_in_the_clean_stack": 1.51}], "distances_across_the_defect_angstrom": {"Si100–Ge103": 2.43, "O200–Ge103": 3.13, "O174–Si100": 3.17, "O200–O174": 3.8, "O174–Ge103": 3.82, "O200–Si100": 4.18}, "new_bonds_angstrom": {"Si100–Ge103": 2.43, "Si101–O174": 1.68, "Si125–O200": 1.64}, "broken_bonds_angstrom": {"Si94–Si101": 2.94, "Ge103–Si125": 3.6}, "largest_move_of_a_host_atom_angstrom": {"within 5 Å": 1.66, "beyond": 0.81}, "hirshfeld_spins": {"Ge103": 0.48}, "hyperfine_couplings_MHz": [{"atom": "Ge103", "isotope": "Ge-73", "isotropic": -149.5, "principal_values": [-201.1, -124.5, -123.0]}, {"atom": "O200", "isotope": "O-17", "isotropic": -32.9, "principal_values": [-38.8, -30.0, -29.9]}, {"atom": "Si87", "isotope": "Si-29", "isotropic": -31.3, "principal_values": [-37.2, -29.0, -27.8]}, {"atom": "Si96", "isotope": "Si-29", "isotropic": -20.4, "principal_values": [-33.3, -14.6, -13.4]}], "localised_orbitals": [{"eV": -0.01, "spin": "up", "filling": 1.0, "share_on_the_near_atoms": 0.36, "largest_shares": {"Si94": 0.18, "Ge103": 0.15, "Si100": 0.06, "Ge93": 0.04}}], "included_correction_for_periodic_images_eV": -0.03, "near_atoms_angstrom": {"H106": [-1.44, 0.75, -0.33], "Si100": [-0.99, 0.49, -1.72], "Ge103": [0.88, -1.06, -1.7], "O200": [0.95, -1.51, 1.4], "O174": [0.72, 2.14, 0.38], "O206": [-0.04, 0.65, 2.46], "Si117": [0.0, -0.95, 2.6], "Si135": [0.43, 2.12, 1.95], "O183": [-1.54, -1.5, 2.67], "Si101": [1.44, 3.09, -0.81], "Ge93": [0.13, 2.37, -2.7], "Si125": [2.31, -2.43, 1.31], "O144": [2.93, 2.41, -0.9], "O208": [-2.51, -2.91, -1.01], "Si96": [2.72, -0.23, -2.93], "Si92": [-2.75, -0.45, -2.91], "O191": [3.62, -1.73, 0.65], "Ge95": [0.2, -2.92, -3.03], "O152": [1.87, -3.79, 0.53], "O171": [1.41, 4.55, -0.06], "O201": [2.73, -2.75, 2.84], "Si94": [2.6, 4.85, -2.86], "Si85": [1.56, -4.45, -4.24], "Si102": [4.38, -4.98, -1.77], "Ge86": [4.02, 3.67, -4.39]}}, "change of HSE06's formation energy in a cell of twice the area, eV": 0.28, "higher_forms_without_the_electronic_search": {"r²SCAN": [{"eV_higher": 0.11, "net_spin_moment_mu_B": 1, "new_bonds_angstrom": {"Si100–Ge103": 2.48, "Si101–O174": 1.65, "Si125–O200": 1.65}, "broken_bonds_angstrom": {"Si94–Si101": 3.4, "Ge103–Si125": 3.24}}, {"eV_higher": 0.98, "net_spin_moment_mu_B": 1, "new_bonds_angstrom": {"Ge84–Si100": 2.48, "Si92–H106": 1.5, "Si100–Ge103": 2.46, "Si101–O174": 1.65, "Si125–O200": 1.64}, "broken_bonds_angstrom": {"Ge84–Si92": 3.49, "Si94–Si101": 3.57, "Si100–H106": 3.28, "Ge103–Si125": 3.34}}, {"eV_higher": 1.26, "net_spin_moment_mu_B": 1, "new_bonds_angstrom": {"Si100–Ge103": 2.5, "Ge103–O174": 1.84, "Ge103–O200": 1.82}, "broken_bonds_angstrom": {"Ge95–Ge103": 3.65, "Si96–Ge103": 3.55}}, {"eV_higher": 1.48, "net_spin_moment_mu_B": 1, "new_bonds_angstrom": {"Si100–O174": 1.71, "Si100–O200": 1.74}, "broken_bonds_angstrom": {"Si92–Si100": 2.7}}, {"eV_higher": 1.72, "net_spin_moment_mu_B": 1, "new_bonds_angstrom": {"Si100–Ge103": 2.51, "Si100–O174": 1.72, "Ge103–O200": 1.89}, "broken_bonds_angstrom": {"Si92–Si100": 2.79, "Si96–Ge103": 3.21}}, {"eV_higher": 1.91, "net_spin_moment_mu_B": 1, "new_bonds_angstrom": {"Si100–O174": 1.67, "Ge103–O191": 1.94, "Si125–O200": 1.65}, "broken_bonds_angstrom": {"Si125–O191": 2.96}}]}}, {"charge": "−2", "formation_energy_eV": {"HSE06": 2.34, "HISS": 2.92, "r²SCAN": 1.89}, "in_HSE06": {"net_spin_moment_mu_B": 0, "atoms": [{"atom": "O200", "bonds_angstrom": {"Si117": 1.614, "Si125": 1.645}, "bond_angles_degrees": [140.2], "iao_charge": -0.92, "iao_charge_in_the_clean_stack": -0.91}, {"atom": "O174", "bonds_angstrom": {"Si135": 1.598, "Si101": 1.688}, "bond_angles_degrees": [142.5], "iao_charge": -0.92, "iao_charge_in_the_clean_stack": -0.91}, {"atom": "Si100", "bonds_angstrom": {"H106": 1.494, "Si92": 2.334, "Ge93": 2.389, "Ge103": 2.484}, "bond_angles_degrees": [104.4, 104.5, 108.6, 109.3, 113.1, 116.8], "iao_charge": 0.1, "iao_charge_in_the_clean_stack": 0.06}, {"atom": "Ge103", "bonds_angstrom": {"Si96": 2.392, "Ge95": 2.425, "Si100": 2.484}, "bond_angles_degrees": [94.1, 95.2, 101.0], "iao_charge": -0.28, "iao_charge_in_the_clean_stack": -0.24}, {"atom": "Si94", "bonds_angstrom": {"Si102": 2.345, "Si85": 2.347, "Ge86": 2.395}, "bond_angles_degrees": [93.8, 103.9, 107.1], "iao_charge": -0.23, "iao_charge_in_the_clean_stack": -0.1}, {"atom": "Si101", "bonds_angstrom": {"O144": 1.641, "O171": 1.651, "O174": 1.688, "Ge93": 2.416}, "bond_angles_degrees": [98.9, 99.2, 101.5, 108.7, 114.2, 128.4], "iao_charge": 1.39, "iao_charge_in_the_clean_stack": 1.1}, {"atom": "Si125", "bonds_angstrom": {"O152": 1.619, "O191": 1.63, "O201": 1.642, "O200": 1.645}, "bond_angles_degrees": [101.5, 101.8, 108.0, 108.3, 113.8, 121.7], "iao_charge": 1.8, "iao_charge_in_the_clean_stack": 1.51}], "distances_across_the_defect_angstrom": {"Si100–Ge103": 2.48, "O200–Ge103": 2.93, "O174–Si100": 3.18, "O174–Ge103": 3.82, "O200–O174": 3.84, "O200–Si100": 4.12}, "new_bonds_angstrom": {"Si100–Ge103": 2.48, "Si101–O174": 1.69, "Si125–O200": 1.65}, "broken_bonds_angstrom": {"Si94–Si101": 2.97, "Ge103–Si125": 3.21}, "largest_move_of_a_host_atom_angstrom": {"within 5 Å": 1.65, "beyond": 0.76}, "localised_orbitals": [{"eV": 0.45, "spin": "both", "filling": 1.0, "share_on_the_near_atoms": 0.48, "largest_shares": {"Ge103": 0.23, "Si94": 0.11, "Si100": 0.07, "Si96": 0.06}}], "included_correction_for_periodic_images_eV": -0.04, "near_atoms_angstrom": {"H106": [-1.4, 0.72, -0.38], "Si100": [-0.85, 0.36, -1.72], "Ge103": [1.06, -1.2, -1.43], "O174": [0.72, 2.13, 0.4], "O200": [0.9, -1.55, 1.48], "O206": [-0.05, 0.66, 2.52], "Si117": [-0.02, -0.94, 2.66], "Si135": [0.42, 2.11, 1.97], "O183": [-1.57, -1.47, 2.73], "Si101": [1.43, 3.06, -0.82], "Ge93": [0.12, 2.31, -2.7], "Si125": [2.28, -2.42, 1.28], "O144": [2.93, 2.38, -0.91], "Si96": [2.65, -0.26, -2.94], "O208": [-2.49, -2.92, -1.03], "Si92": [-2.69, -0.45, -2.91], "O191": [3.65, -1.75, 0.69], "Ge95": [0.25, -2.84, -3.02], "O152": [1.89, -3.83, 0.58], "O171": [1.41, 4.53, -0.06], "O201": [2.71, -2.74, 2.83], "Si94": [2.6, 4.85, -2.88], "Si85": [1.54, -4.44, -4.23], "Si102": [4.38, -4.97, -1.8], "Ge86": [4.02, 3.66, -4.4]}}, "change of HSE06's formation energy in a cell of twice the area, eV": 0.27, "higher_forms_without_the_electronic_search": {"r²SCAN": [{"eV_higher": 0.48, "net_spin_moment_mu_B": 0, "new_bonds_angstrom": {"Si100–Ge103": 2.48, "Si100–O174": 1.71, "Si125–O200": 1.71}, "broken_bonds_angstrom": {"Si92–Si100": 3.04}}, {"eV_higher": 1.34, "net_spin_moment_mu_B": 0, "new_bonds_angstrom": {"Si92–H106": 1.5, "Si100–Ge103": 2.56, "Si100–O174": 1.72, "Si125–O200": 1.71}, "broken_bonds_angstrom": {"Si92–Si100": 3.47, "Si100–H106": 2.21}}]}}], "to_add_to_HSE06's_formation_energies_eV": {"with Si from amorphous SiO₂ that is in equilibrium with the element O": -8.58}, "charges_tried_and_not_held": {"r²SCAN": {"+2": "a hole lay in the stack's own filled states, wholly or in part", "+1": "a hole lay in the stack's own filled states, wholly or in part", "−4": "an electron lay in the stack's own empty states, wholly or in part"}}, "agreement_of_the_functionals": {"formation_energies_of_one_sign": "3 of 3"}, "levels_in_a_second_code_eV": {"about": "Single points in VASP 6.6.1, at 600 eV in r²SCAN and 450 eV in HSE06, on the same structures, in the lowest of the spins tried and with no test of where the charge lies, with the same correction, and lined up with our DFT code's band edges by the middle of the clean cell's gap.", "r²SCAN": {"0/−1": -0.17, "−1/−2": 0.4}}, "run_times": ["r²SCAN relaxation in our DFT code (208 atoms): 57 s on 16 vCPUs (AMD EPYC).", "search of the defect's forms with the learned potential PET-MAD, 2 runs (207 atoms): 389 to 436 s each on 16 vCPUs (AMD EPYC).", "r²SCAN single point with a search for lower states in our DFT code (208 atoms): 113 s on 16 vCPUs (AMD EPYC).", "r²SCAN rough single points on the proposed forms in our DFT code, 8 runs (207 atoms): 38 to 132 s each on 16 vCPUs (AMD EPYC 9755, Intel Xeon 6975P-C).", "r²SCAN relaxation in our DFT code, 42 runs (207 to 208 atoms): 10 to 27 s each on one H100.", "relaxations with a learned potential, and not DFT, 6 runs (207 atoms): 4 to 8 s each on one shared H100.", "r²SCAN single point with a search for lower states in our DFT code, 3 runs (207 atoms): 13 to 20 s each on one H100.", "HSE06 relaxation in our DFT code (208 atoms): 292 s on 16 vCPUs (AMD EPYC).", "HSE06 single point with a search for lower states in our DFT code (208 atoms): 31 s on one H200.", "HSE06 relaxation in our DFT code, 6 runs (207 to 415 atoms): 17 to 79 s each on one H100.", "HSE06 single point with a search for lower states in our DFT code, 6 runs (207 atoms): 33 to 63 s each on one H100.", "HISS single point with a search for lower states in our DFT code, 4 runs (207 to 208 atoms): 49 to 68 s each on one H100.", "TASK single point with a search for lower states in our DFT code, 3 runs (207 atoms): 15 s each on one H100.", "TASK single point with a search for lower states in our DFT code (208 atoms): 99 s on 16 vCPUs (AMD EPYC).", "HSE06 relaxation in our DFT code (416 atoms): 37 s on one H200."]}